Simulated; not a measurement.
{"material": "amorphous SiO₂", "defect": "Be in place of Si", "method": "These results are calculated by density functional theory, in the hybrid HSE06 unless a key names another functional. The film is modelled by 6 periodic cells, with no surface, which were chosen from 12 for a low energy, a wide gap and few dangling bonds. First the learned potential PET-MAD-S 1.6 quenched them from the melt at about 80 K/ps, with springs to keep hot anions from pairing. r²SCAN then aged each by keeping whichever of over 100 local disturbances lowered it, and r²SCAN+rVV10 relaxed it to zero stress. Plain r²SCAN then relaxed its atoms once more. Each site is a random Si atom of a cell. The film only relaxes about the defect, and isn't melted or annealed with it, so an impurity that was there during growth may be bonded otherwise. Our plane-wave PAW DFT code relaxed each charge at fixed volume and spin, first in r²SCAN (500 eV) from distorted starts and from the neighbouring charges' structures, and then in HSE06 (450 eV) from the best of those, at the k-point (¼, ¼, ¼), with Γ too for the band edges. Spin–orbit coupling and zero-point motion are left out. Charged cells have Kumagai and Oba's correction, and vertical levels that of Gake et al., both in our own code, with the film's dielectric constants from perturbation theory in r²SCAN, at Γ in one to three of its cells.", "known_error": "In our tests, mostly on vacancies, H and main-group guests in oxides and nitrides, a site's thermodynamic level in HSE06 moved by 0.05 eV in VASP at the same structures (root mean square), by 0.2 in a cell four times as large, and by 0.2 with 60% more starts, which moved a mean of six sites by 0.1. Most hardly moved, and a few by 1 eV or more. Those starts moved HSE06's vertical levels by 0.4 eV, and formation energies in both HSE06 and r²SCAN by 0.2, apart from two sites in Si₃N₄. Where we compared them, HSE06's gaps of such cells lay from about 1.5 eV under measured ones (SiO₂ and AlN) to about 1 over (Nb₂O₅), so whether a level near an edge is in a real film's gap isn't settled.", "check_against_measurements": "In HSE06, eleven vertical levels in amorphous oxides were 0.9 eV from measured absorption, photoemission and detrapping energies (root mean square), which misses our bar of 0.6, though an absorption also has the attraction that these leave out. The error in a change was 1.2 eV, against 2.1 for predicting none. HSE06's thermodynamic levels in two silicate glasses failed against redox potentials in melts: under 80% of pairs were in order, and changes were worse than predicting none. A melt compensates each charge and these cells don't, and the errors follow the defect's charge, by about 1 eV for each unit.", "warnings": ["Some of these results are doubtful; see the notes after them."], "definitions": "A level is the Fermi level at which two relaxed charges are equal in energy, whatever barrier lies between them. A vertical level keeps the atoms of its first charge, and has no attraction between electron and hole. Each method's edges are its own highest filled and lowest empty levels of the same cell with nothing added. They can be tail states, and they and the film's own traps can lie on the miscoordinated atoms that a fast quench leaves. U is the level at which a charge gains an electron less that at which it loses one. It is given only at sites where every carrier is on or beside the defect, and the spin on the Be changes in both steps with no bond between anions made or broken, so its mean needn't be the difference of the mean levels. A carrier counts as spread if under about half of it lies in a sphere of 15 atoms' volume. So small a cell can't hold a shallow, hydrogen-like state. A state with no unpaired electron is spin-restricted. Each method has its own state of each charge, which is the lowest that it found, except that one with a spread carrier has to be 0.7 eV lower to count, and one with a carrier trapped elsewhere 0.5 eV. Charges that weren't tried can be lower, as the film itself can trap further carriers. A bond is any contact within 0.45 Å of the covalent radii's sum that no third atom bridges at over 80°. Formation energies have the Fermi level at the method's own valence edge, and exchange atoms with hcp Be and Si. They leave out what the glass itself gained, where undoing the defect shows a gain. If the Be held all the change, its formal valence would be the charge plus 4. An atom's spin or share is that in its Voronoi cell.", "charges_tried": ["0", "−1", "−2"], "site": "2 of 6", "place_angstrom": [0.06, 3.68, 2.53], "bonds_of_the_Si_that_was_there_in_r2scan": "O at 1.60, O at 1.61, O at 1.61, O at 1.64 Å", "the_host_cells_atoms_by_number_of_bonds_in_r2scan": {"O": {"2": 72}, "Si": {"4": 36}}, "structure_before_relaxing_made_from_the_r2scan_host": {"lattice_angstrom": [[11.727, 0.015, -0.007], [0.015, 11.403, 0.171], [-0.007, 0.171, 11.573]], "positions_angstrom": {"O1": [3.82, 2.45, 1.67], "O2": [4.86, 1.62, 11.24], "O3": [5.85, 9.45, 1.54], "O4": [7.17, 10.68, 3.38], "O5": [0.85, 3.22, 7.81], "O6": [8.36, 8.76, 2.03], "O7": [6.43, 3.31, 5.99], "O8": [9.11, 4.17, 11.43], "O9": [11.18, 3.27, 10.03], "O10": [3.22, 9.47, 1.35], "O11": [8.32, 3.77, 4.19], "O12": [1.16, 5.36, 11.24], "O13": [7.91, 1.78, 7.53], "O14": [8.79, 6.46, 0.84], "O15": [11.63, 5.28, 2.88], "O16": [5.78, 6.83, 11.23], "O17": [3.09, 5.37, 9.44], "O18": [7.32, 2.04, 10.7], "O19": [3.64, 5.29, 0.4], "O20": [8.17, 5.28, 6.36], "O21": [9.35, 11.15, 6.89], "O22": [2.46, 0.52, 0.26], "O23": [4.16, 6.84, 4.23], "O24": [1.59, 3.27, 2.78], "O25": [9.71, 1.6, 11.51], "O26": [4.35, 0.02, 2.32], "O27": [10.11, 4.2, 7.78], "O28": [1.82, 3.36, 5.32], "O29": [9.74, 2.1, 5.67], "O30": [3.39, 2.97, 7.4], "O31": [10.5, 1.63, 8.13], "O32": [2.71, 7.66, 7.98], "O33": [7.91, 6.12, 9.99], "O34": [2.26, 5.29, 6.94], "O35": [10.15, 9.5, 11.03], "O36": [11.37, 3.28, 1.02], "O37": [10.45, 6.17, 10.46], "O38": [9.48, 6.71, 3.33], "O39": [6.07, 1.78, 3.05], "O40": [0.41, 8.67, 6.94], "O41": [2.91, 10.07, 10.35], "O42": [8.49, 11.21, 10.05], "O43": [2.39, 10.21, 7.74], "O44": [5.48, 5.63, 2.1], "O45": [10.49, 5.0, 5.21], "O46": [3.56, 0.79, 8.89], "O47": [9.61, 8.83, 5.98], "O48": [8.69, 1.38, 3.32], "O49": [3.83, 4.37, 3.79], "O50": [10.86, 8.05, 1.54], "O51": [5.88, 4.16, 11.47], "O52": [2.65, 8.63, 5.55], "O53": [0.72, 6.24, 8.84], "O54": [0.58, 7.9, 10.9], "O55": [0.8, 9.96, 0.5], "O56": [4.88, 9.89, 8.46], "O57": [7.2, 9.56, 7.13], "O58": [11.51, 7.32, 4.8], "O59": [6.25, 5.4, 4.52], "O60": [7.83, 11.16, 0.94], "O61": [7.63, 8.71, 10.56], "O62": [7.03, 0.81, 5.27], "O63": [10.34, 6.71, 7.13], "O64": [10.8, 2.86, 3.47], "O65": [5.33, 1.24, 7.14], "O66": [3.54, 1.84, 4.09], "O67": [5.32, 2.93, 9.14], "O68": [4.46, 9.29, 3.81], "O69": [5.12, 8.33, 6.26], "O70": [9.31, 9.15, 8.58], "O71": [6.15, 7.63, 8.66], "O72": [2.7, 3.19, 10.94], "Si73": [8.33, 0.85, 11.11], "Si74": [0.28, 6.41, 10.38], "Si75": [5.88, 2.74, 10.65], "Si76": [4.47, 9.85, 2.3], "Si77": [10.8, 6.07, 4.03], "Si78": [5.82, 8.86, 7.63], "Si79": [11.47, 8.79, 0.22], "Si80": [9.37, 1.3, 7.03], "Si81": [6.67, 1.8, 6.49], "Si82": [3.46, 10.57, 8.91], "Si83": [10.33, 3.1, 11.4], "Si84": [8.88, 9.63, 10.06], "Si85": [6.84, 7.34, 10.1], "Si86": [11.11, 3.1, 8.43], "Si87": [3.4, 1.83, 0.23], "Si88": [8.82, 9.66, 7.13], "Si89": [2.02, 8.8, 7.04], "Si90": [7.33, 9.98, 1.93], "Si91": [4.92, 5.55, 3.63], "Si92": [2.36, 10.31, 0.25], "Si93": [4.12, 8.26, 4.99], "Si94": [10.93, 7.91, 6.2], "Si95": [4.49, 1.52, 2.82], "Si96": [7.23, 0.81, 3.68], "Si97": [7.3, 4.45, 5.26], "Si98": [9.41, 2.56, 4.17], "Si99": [9.04, 5.75, 11.09], "Si100": [2.69, 3.24, 3.97], "Si101": [2.24, 6.15, 8.3], "Si102": [2.64, 4.81, 10.9], "Si103": [4.38, 2.0, 8.19], "Si104": [9.36, 7.51, 1.93], "Si105": [5.25, 5.38, 0.51], "Si106": [9.77, 5.28, 6.65], "Si107": [2.07, 3.68, 6.87], "Be108": [0.06, 3.68, 2.53]}}, "gap_in_hse06_ev": 7.51, "gap_in_r2scan_ev": 6.36, "levels": [{"charges": "0/−1", "above_valence_edge_in_hse06_ev": 2.36, "below_conduction_edge_in_hse06_ev": 5.15, "above_valence_edge_in_r2scan_ev": 1.65, "notes_on_hse06": ["Here the spin changes on the atoms beside the Be, and hardly on the Be itself."]}, {"charges": "−1/−2", "above_valence_edge_in_hse06_ev": 3.91, "below_conduction_edge_in_hse06_ev": 3.6, "above_valence_edge_in_r2scan_ev": 3.12, "notes_on_hse06": ["Here the spin changes on the atoms beside the Be, and hardly on the Be itself."]}], "vertical_levels": [{"from_charge": "0", "to_charge": "−1", "above_valence_edge_in_hse06_ev": 3.8, "below_conduction_edge_in_hse06_ev": 3.71}, {"from_charge": "−1", "to_charge": "0", "above_valence_edge_in_hse06_ev": 1.12, "below_conduction_edge_in_hse06_ev": 6.39}, {"from_charge": "−1", "to_charge": "−2", "above_valence_edge_in_hse06_ev": 5.61, "below_conduction_edge_in_hse06_ev": 1.9}, {"from_charge": "−2", "to_charge": "−1", "above_valence_edge_in_hse06_ev": 2.71, "below_conduction_edge_in_hse06_ev": 4.8}], "states_in_hse06": [{"charge": "0", "unpaired_electrons": 2, "carriers": "on or beside the defect", "lowest_of_the_charges_tried_at_fermi_levels": "below 2.36 eV", "formation_energy_in_r2scan_ev": 6.15, "bonds_of_the_added_Be": "O at 1.55, O at 1.59, O at 1.61, O at 1.63 Å", "atoms_with_most_spin": [{"atom": "O24", "spin": 0.61, "from_the_added_atom_angstrom": 1.6, "bonds": "Be at 1.61, Si at 1.65 Å"}, {"atom": "O36", "spin": 0.57, "from_the_added_atom_angstrom": 1.6, "bonds": "Be at 1.63, Si at 1.64 Å"}, {"atom": "O64", "spin": 0.38, "from_the_added_atom_angstrom": 1.6, "bonds": "Be at 1.55, Si at 1.60 Å"}, {"atom": "O15", "spin": 0.32, "from_the_added_atom_angstrom": 1.6, "bonds": "Be at 1.59, Si at 1.61 Å"}], "unpaired_electrons_tried_in_either_method": [0, 2], "starts": {"HSE06": 2, "r²SCAN": 14}, "largest_force_ev_per_angstrom": 0.034, "relaxed_positions_of_atoms_that_moved_over_0.15_angstrom": {"O1": [3.56, 2.38, 1.74], "O5": [0.99, 3.27, 7.95], "O6": [8.26, 8.66, 2.14], "O9": [11.1, 3.14, 10.0], "O13": [8.13, 1.96, 7.34], "O15": [11.85, 5.35, 2.87], "O17": [3.12, 5.48, 9.54], "O24": [1.62, 3.6, 2.88], "O26": [4.15, -0.04, 2.43], "O28": [1.86, 3.47, 5.42], "O29": [9.89, 1.99, 5.36], "O31": [10.69, 1.62, 7.86], "O34": [2.39, 5.33, 7.05], "O39": [5.89, 1.73, 3.01], "O48": [8.54, 1.46, 3.12], "O49": [4.0, 4.29, 3.89], "O64": [10.7, 2.95, 3.1], "O65": [5.54, 1.31, 7.25], "O66": [3.39, 1.84, 4.15], "Si77": [10.95, 6.06, 4.01], "Si80": [9.52, 1.33, 6.79], "Si81": [6.77, 1.92, 6.46], "Si95": [4.31, 1.47, 2.86], "Si98": [9.39, 2.57, 3.94], "Si107": [2.18, 3.73, 6.97], "Be108": [0.08, 3.81, 2.45]}}, {"charge": "−1", "unpaired_electrons": 1, "carriers": "on or beside the defect", "lowest_of_the_charges_tried_at_fermi_levels": "above 2.36 eV and below 3.91 eV", "formation_energy_in_r2scan_ev": 7.8, "correction_included_in_hse06_ev": 0.51, "bonds_of_the_added_Be": "O at 1.53, O at 1.58, O at 1.60, O at 1.77 Å", "atoms_with_most_spin": [{"atom": "O36", "spin": 0.62, "from_the_added_atom_angstrom": 1.8, "bonds": "Si at 1.63, Be at 1.77 Å"}, {"atom": "O64", "spin": 0.33, "from_the_added_atom_angstrom": 1.6, "bonds": "Si at 1.58, Be at 1.60 Å"}], "other_minima": [{"uncorrected_energy_over_this_in_hse06_ev": 0.21, "unpaired_electrons": 1}], "unpaired_electrons_tried_in_either_method": [1], "starts": {"HSE06": 3, "r²SCAN": 9}, "largest_force_ev_per_angstrom": 0.016, "relaxed_positions_of_atoms_that_moved_over_0.15_angstrom": {"O5": [1.0, 3.25, 7.94], "O13": [8.12, 1.94, 7.35], "O15": [11.75, 5.42, 2.8], "O27": [10.24, 4.17, 7.68], "O29": [9.92, 2.02, 5.4], "O31": [10.68, 1.62, 7.89], "O48": [8.65, 1.39, 3.16], "O64": [10.71, 3.0, 3.07], "O65": [5.53, 1.26, 7.23], "Si80": [9.53, 1.34, 6.8], "Si98": [9.46, 2.58, 3.94], "Be108": [0.21, 3.86, 2.54]}}, {"charge": "−2", "unpaired_electrons": 0, "lowest_of_the_charges_tried_at_fermi_levels": "above 3.91 eV", "formation_energy_in_r2scan_ev": 10.93, "correction_included_in_hse06_ev": 1.82, "bonds_of_the_added_Be": "O at 1.58, O at 1.60, O at 1.61, O at 1.69 Å", "unpaired_electrons_tried_in_either_method": [0], "starts": {"HSE06": 2, "r²SCAN": 7}, "largest_force_ev_per_angstrom": 0.015}], "notes_on_the_results": {"warnings": ["HSE06 often shares a hole between two O in silica, as at five of our six sites of Al there, where spin resonance finds it on one."]}}